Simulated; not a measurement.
{"fragment": "HCN", "formula": "CHN", "covered_by": "N*, 4 in the cell, or 3.9 a nm²", "face": "Ir(111)", "about": "Part of a network of reactions for the thermal atomic layer deposition of Ir on itself. The slab was cut from the crystal at rev-vdW-DF2's lattice (a = 3.859 Å), and is 11.1 Å thick, with its lowest 67% of atoms held. In rev-vdW-DF2's tests of this slab with Cl, CO and an adatom, a finer k-mesh than the energies' moved an energy of adsorption by up to 0.02 eV (1.0%), a wider cell (where the site was the same) by 0.05 eV (2.3%), and more held layers by 0.06 eV (2.9%), where the percentages are of those energies' mean size.", "method": "Plane-wave PAW DFT in our DFT code. rev-vdW-DF2 made the structures and vibrations, from starts that learned potentials proposed, and r²SCAN+rVV10, optB88-vdW and RPBE are single points on those structures. optB88-vdW is close kin to rev-vdW-DF2, so their agreement shows little. RPBE has no dispersion, so it binds large fragments too weakly, to the slab and to each other. A star marks what is adsorbed. Energies are electronic, with no zero-point energy unless they say so. PET-MAD ran with D3 dispersion. The slab is Ir96, with its lowest 64 atoms held, in a cell of 1.03 nm² by 27.5 Å, with a dipole correction. Its k-mesh is 2×2 shifted for structures and 3×3 shifted for energies, which are extrapolated from a Gaussian smearing of 0.2 eV. Each energy had a search for lower electronic states. rev-vdW-DF2's also tested for a magnet, and the other methods have spin only where it found one. In a bond or a structure the slab's atoms are marked (s) and the layer's (l), and z is from the slab's highest atom under the layer alone. Atoms count as bonded within 1.22 times the sum of their covalent radii plus 0.1 Å, and hollows of different stacking aren't told apart. Wavenumbers are with the slab held still, so by the reduced mass the stretch of a bond to one of its atoms is too low, by up to about half where that atom is much the lighter. The layer is held still too, so the stretch of a heavy atom's bond to one of its light atoms can be several times too low. The layer's copies are spectators, and whatever the equation names is added to them. Every structure has that same count, which stay whole on the slab but are arranged anew, and its energy is taken against the layer alone, as its own search arranged it, which needn't be the lowest way. What is added can squeeze the spectators into the rest of a small cell, which can cost more than on a wide face at this coverage. Only a metal atom that is added, bare or in a complex, may bond to spectators, and not if one of its ligands is their like. Any other bond to one counts as another species, and so as another step. Whether such a layer would form, or last at a process's temperature, isn't tested here.", "the_layer_alone_in_rev-vdW-DF2": {"copies_by_their_bonds": {"N to 3 Ir": 4}}, "known_errors": ["Against 9 binding energies of H, O and small molecules on Ru, Rh and Ir, derived from measurements, the mean absolute error was 0.33 eV (29% of the mean size) in rev-vdW-DF2, 0.49 (43%) in r²SCAN+rVV10, 0.33 (29%) in optB88-vdW and 0.29 (25%) in RPBE. In rev-vdW-DF2, all of them were too strong. RPBE's error is mostly that of NH₃ and two alkanes, which it binds too weakly or not at all. In rev-vdW-DF2, 7 differences between them of over 0.2 eV (0.61 on average) were 25% off, and 100% had the right sign. So rev-vdW-DF2 missed our pass mark (0.2 eV and 25%, with differences under 50% off and 85% right in sign). Trends between faces are barely tested. No measured case had a halogen, a precursor or a large ligand, or was on Mo or a compound.", "That check is of clean faces. Among spectators only two values were checked, water's binding among O on Ru and CO's barrier to burning among O on Rh (with 0.44 of a layer, against the measured 0.5), and the mean absolute error was 0.18 eV (20% of the mean size) in rev-vdW-DF2, 0.33 (37%) in r²SCAN+rVV10, 0.18 (21%) in optB88-vdW and 0.27 (30%) in RPBE. These are too few for a pass.", "A lower arrangement may exist. A fragment that is no step's reactant has seldom had such a start.", "Of 161 random states and tops on covered faces, a search twice as long from another seed found one lower by over 0.1 eV for 29 (18%), by 1.12 eV at most, and only a higher one for 25. It found one for 1 of the 2 that had none.", "In 14 random cases with no spin in the narrower cells, VASP's r²SCAN+rVV10 gave the saddles' heights over their two ends within 0.008 eV of this program's on average (1.0% of their mean size), and 0.04 eV at worst."], "search": "The learned potential PET-MAD relaxed 72 starts, and then 48 changes to the lowest. Another learned potential relaxed the lowest again. DFT relaxed 5 of the proposed structures.", "reaction": "HCN(g) → HCN*", "its_energy_eV": {"covered": {"rev-vdW-DF2": -1.06, "r²SCAN+rVV10": -1.22, "optB88-vdW": -1.04, "RPBE": -0.46, "range": "0.76 eV, 80% of their mean size (0.18 eV without RPBE)", "signs": "agree"}, "clean": {"rev-vdW-DF2": -1.42, "r²SCAN+rVV10": -1.67, "optB88-vdW": -1.27, "RPBE": -0.67}}, "rise_from_the_clean_face_eV": {"rev-vdW-DF2": 0.36, "r²SCAN+rVV10": 0.44, "optB88-vdW": 0.24, "RPBE": 0.21, "range": "0.23 eV, 74% of their mean size (0.20 eV without RPBE)", "signs": "agree"}, "in_rev-vdW-DF2": {"bonded": "N to 1 Ir", "bonded_on_the_clean_face": "C to 2 Ir; N to 2 Ir", "bonds_to_the_slab_Å": {"N3–Ir(s)": [1.95]}, "own_bonds_Å": {"C1–H2": 1.07, "C1–N3": 1.16}, "bader_charge_e": -0.01, "bader_charges_e": {"C1": 0.93, "H2": 0.24, "N3": -1.18}, "work_function_eV": {"the_layer_alone": 5.93, "with_it": 4.71}, "wavenumbers_cm-1": "75 79 324 324 375 558 565 2105 3368", "to_the_nearest_spectators_Å": ["N3–N(l) 3.26", "N3–N(l) 3.26", "N3–N(l) 4.29"], "structure_Å": "C1 0.00 0.00 3.16; H2 -0.05 0.03 4.24; N3 0.05 -0.03 2.01; Ir(s) 0.11 -0.06 0.06; N(l) 0.07 3.11 1.09; N(l) -2.66 -1.61 1.09; N(l) 4.17 0.75 1.10"}, "run_times": ["a search for a fragment's layers with the learned potential PET-MAD (116 atoms): 1,474 s on 16 vCPUs (AMD EPYC).", "anneals by molecular dynamics, and relaxations with a learned potential, and not DFT (100 atoms): 90 s on one shared H100.", "relaxations with a learned potential, and not DFT, 2 runs (100 to 103 atoms): 1 s each on one shared H100.", "rev-vdW-DF2 relaxation of a slab in our DFT code, 9 runs (100 to 103 atoms): 60 to 418 s each on 16 vCPUs (AMD EPYC, Intel Xeon).", "rev-vdW-DF2 single point on a slab in our DFT code, with a search for lower electronic states, 3 runs (100 to 103 atoms): 98 to 561 s each on 16 vCPUs (AMD EPYC, Intel Xeon).", "a search for a fragment's poses with the learned potential PET-MAD (99 atoms): 209 s on 16 vCPUs (AMD EPYC).", "a search for a fragment's poses among spectators with the learned potential PET-MAD (103 atoms): 327 s on 16 vCPUs (Intel Xeon).", "r²SCAN+rVV10 single point on a slab in our DFT code, with a search for lower electronic states, 2 runs (100 to 103 atoms): 194 to 215 s each on 16 vCPUs (AMD EPYC).", "optB88-vdW single point on a slab in our DFT code, with a search for lower electronic states, 2 runs (100 to 103 atoms): 56 to 135 s each on 16 vCPUs (AMD EPYC, Intel Xeon).", "RPBE single point on a slab in our DFT code, with a search for lower electronic states, 2 runs (100 to 103 atoms): 61 to 83 s each on 16 vCPUs (AMD EPYC, Intel Xeon).", "rev-vdW-DF2 force constants of an adsorbate by finite differences in our DFT code (103 atoms): 890 s on 16 vCPUs (Intel Xeon)."]}